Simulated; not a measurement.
{"reaction": "Ti(NHMe)(NMe2)3 → Ti(NMe2)3 + NHMe", "what": "Loss of NHMe from tris(dimethylamido)(methylamido)titanium as a radical, in the gas", "ligands": {"NHMe": "methylamido", "NMe2": "dimethylamido"}, "about": "Each species is calculated as one uncharged molecule in vacuum, in its lowest form found, whatever its form in a real solid, liquid or vapour. Molecules are chosen to fill series, and some have never been made.", "series": ["Loss of NHMe from M(NHMe)(NMe2)3 as a radical, in the gas", "Loss of X from Ti(NMe2)3X as a radical, in the gas", "Loss of NHMe from Ti(NHMe)Z3 as a radical, in the gas"], "method": {"program": "The DFT code, in Gaussian basis sets, with all electrons and scalar relativity (X2C).", "structures": "Shapes, conformers and spins were searched with the learned potential OrbMol-v2. The lowest few of each spin were then relaxed in PBE0-D3(BJ), which also gave the harmonic vibrations. That used x2c-TZVPPall on C and H, and the energies' basis on other atoms.", "energies": "Single points on those structures, each with a search for lower electronic states, in x2c-TZVPPall (quadruple zeta from K on) with added diffuse functions, and with no counterpoise correction. Open shells are unrestricted, and so is a singlet where that lowers it. Each species has the spin that is lowest in ωB97M-V, which is the main method. ωB97M(2) is a double hybrid. Its second-order term can fail badly for a partly filled d shell, above all in the first row.", "CCSD(T)": "On restricted Hartree–Fock orbitals, in x2c-TZVPPall, plus MP2's change on going to x2c-QZVPPall with added diffuse functions. Hf to Hg instead have cc-pwCVTZ-PP and cc-pwCVQZ-PP, with core potentials. The valence is correlated, with any shells just under it, and the rest is frozen. It isn't extrapolated to a complete basis.", "thermal_terms": "An ideal gas at 1 bar, of rigid rotors with PBE0-D3(BJ)'s unscaled harmonic vibrations. The entropy of modes under about 100 cm⁻¹ is damped by Grimme's formula. Only one conformer counts, so entropies and free energies of floppy molecules are rough. All the methods share these terms, and the spin–orbit shift.", "charges_and_bond_orders": "Intrinsic charges and spin populations come from the DFT code's own form of intrinsic atomic orbitals, and bond orders are Wiberg–Mayer indices in similar orbitals.", "spin_orbit_coupling": "Only degenerate radicals' first-order lowering is counted, from their PBE0 orbitals, or for a free atom from the DFT code's built-in PBE atom."}, "check_against_measurements": "This reaction counts as unchecked, as the check had too few cases like it. On 30 measured transition metals' bond enthalpies (nearly all to F, Cl or methyl, and none of them to Zr or Hf), ωB97M-V is off by a mean of 18 kJ/mol (4.8%), and passes the marks that were set beforehand.", "check_of_the_search": "Of 139 random reactions that were searched again, with 2.5 times the effort and other random starts, 0 of 263 species and 2 of 32 saddles came out over 4 kJ/mol lower. The largest fall in a barrier was 41 kJ/mol (13%). The reaction enthalpies moved by a mean of 0.1 kJ/mol (0.04%). That leaves out 1 whose repeat hadn't ended.", "doubts": ["Some of these results are doubtful; see the notes after them."], "products_less_reactants": {"enthalpy_at_298_K_kJ_per_mol": {"ωB97M-V": 336.1, "PBE0-D3(BJ)": 334.9, "r²SCAN-D4": 343.9, "ωB97M(2)": 359.1, "CCSD(T)": 365.3}, "agreement": "The 5 values agree on its sign. They span 30 kJ/mol, or 9% of ωB97M-V's.", "its_parts_kJ_per_mol": {"ωB97M-V electronic energy": 347.1, "spin–orbit shift": 0.0, "PBE0-D3(BJ) zero-point energy": -12.4, "heating to 298 K": 1.4}, "PBE0-D3(BJ)_entropy_at_298_K_J_per_mol_K": 168, "ωB97M-V_Gibbs_energy_at_1_bar_kJ_per_mol": {"298 K": 286, "500 K": 250, "700 K": 215}, "D3(BJ)_dispersion's_part_of_PBE0's_value_kJ_per_mol": 18.7}, "the_broken_bond_in_PBE0-D3(BJ)": {"ligand": "NHMe", "distances_Å": {"Ti–N": 1.913}, "bond_order": 0.94, "relaxed_force_constant_N_per_m": 289, "ligand's_intrinsic_charge_e": -0.38, "ligand's_Bader_charge_e": -0.56, "electronic_energy_to_part_the_unrelaxed_fragments_kJ_per_mol": 380, "their_relaxation_afterwards_kJ_per_mol": {"the rest": -31, "the ligand": -3}}, "ceilings_on_the_rate": {"method": "A rough ceiling, as no path was searched: the equilibrium constant, times the rate at which the two products would rejoin if every collision of hard spheres 5 Å across did so, and at most kT/h. A barrier to rejoining, a change of spin or the need to line up makes the real rate lower, perhaps by powers of ten. It's the forward rate alone, in the high-pressure limit, so a small molecule at a reactor's pressure can be far slower, and a surface far faster. The rates aren't checked against measurements, and an error of 10 kJ/mol changes one 8-fold at 300 °C. The methods share their entropies, whose error can be tenfold too, and isn't in the spread.", "200 °C": {"log10_of_the_rate_per_s": {"ωB97M-V": -18.3, "PBE0-D3(BJ)": -18.2, "r²SCAN-D4": -19.2, "ωB97M(2)": -20.8, "CCSD(T)": -21.5}, "spread_across_methods_in_powers_of_ten": 3.3, "in_ωB97M-V": {"set_by": "the products' parting", "ΔH_kJ_per_mol": 334, "log10_of_the_prefactor_of_exp(−ΔH/RT)_per_s": 18.6}}, "300 °C": {"log10_of_the_rate_per_s": {"ωB97M-V": -11.8, "PBE0-D3(BJ)": -11.7, "r²SCAN-D4": -12.5, "ωB97M(2)": -13.9, "CCSD(T)": -14.5}, "spread_across_methods_in_powers_of_ten": 2.8, "in_ωB97M-V": {"set_by": "the products' parting", "ΔH_kJ_per_mol": 333, "log10_of_the_prefactor_of_exp(−ΔH/RT)_per_s": 18.6}}, "400 °C": {"log10_of_the_rate_per_s": {"ωB97M-V": -7.3, "PBE0-D3(BJ)": -7.2, "r²SCAN-D4": -7.9, "ωB97M(2)": -9.0, "CCSD(T)": -9.5}, "spread_across_methods_in_powers_of_ten": 2.4, "in_ωB97M-V": {"set_by": "the products' parting", "ΔH_kJ_per_mol": 332, "log10_of_the_prefactor_of_exp(−ΔH/RT)_per_s": 18.5}}}, "species": [{"species": "Ti(NHMe)(NMe2)3", "name": "tris(dimethylamido)(methylamido)titanium", "formula": "C7H22N4Ti", "spin": "singlet", "starts_relaxed": {"by the learned potential": 32, "by DFT, until clearly higher": 2}, "in_PBE0-D3(BJ)": {"bonds_to_the_centre": [{"ligand": "NHMe", "count": 1, "distances_Å": {"Ti–N": 1.913}, "bond_order": 0.94, "relaxed_force_constant_N_per_m": 289, "ligand's_intrinsic_charge_e": -0.38}, {"ligand": "NMe2", "count": 3, "distances_Å": {"Ti–N": 1.895}, "bond_order": 0.98, "relaxed_force_constant_N_per_m": 303, "ligand's_intrinsic_charge_e": -0.31}], "angles_degrees": {"N–Ti–N": [106, 108, 109, 110, 111, 112]}, "centre's_charge_e": {"intrinsic": 1.33, "Bader": 2.12}, "dipole_moment_D": 0.48, "highest_filled_level_eV": -5.82, "orbital_gap_eV": 5.41, "zero_point_energy_kJ_per_mol": 781.8, "entropy_at_298_K_J_per_mol_K": 594, "strongest_harmonic_infrared_bands_[cm⁻¹,km/mol]": [[599, 115], [624, 131], [992, 399], [2966, 699], [3000, 285]], "atoms_Å": "Ti 0.000 0.000 0.000; C 2.608 1.451 -0.431; N 1.175 1.488 -0.258; H 2.925 1.796 -1.424; H 3.139 2.058 0.313; H 2.969 0.426 -0.318; H 0.822 2.435 -0.275; C 1.100 -2.665 0.930; N 0.865 -1.260 1.120; C 1.415 -0.764 2.358; H 2.176 -2.897 0.923; H 0.648 -3.263 1.734; H 0.675 -2.994 -0.018; H 2.500 -0.931 2.415; H 0.961 -1.257 3.230; H 1.241 0.311 2.456; C -1.624 -1.501 -1.996; N -0.367 -0.902 -1.635; C 0.607 -0.994 -2.689; H -2.052 -1.039 -2.899; H -1.513 -2.575 -2.208; H -2.348 -1.395 -1.187; H 0.819 -2.041 -2.953; H 0.266 -0.491 -3.606; H 1.550 -0.529 -2.392; C -2.262 0.230 2.035; N -1.626 0.555 0.791; C -2.359 1.513 0.003; H -3.259 -0.209 1.878; H -2.398 1.119 2.668; H -1.662 -0.492 2.590; H -3.367 1.152 -0.247; H -2.470 2.476 0.521; H -1.845 1.709 -0.946"}}, {"species": "Ti(NMe2)3", "name": "tris(dimethylamido)titanium", "formula": "C6H18N3Ti", "spin": "doublet", "⟨S²⟩_in_ωB97M-V": 0.754, "starts_relaxed": {"by the learned potential": 32, "by DFT, until clearly higher": 1}, "in_PBE0-D3(BJ)": {"bonds_to_the_centre": [{"ligand": "NMe2", "count": 3, "distances_Å": {"Ti–N": 1.912}, "bond_order": 0.94, "relaxed_force_constant_N_per_m": 294, "ligand's_intrinsic_charge_e": -0.37}], "angles_degrees": {"N–Ti–N": [120]}, "centre's_charge_e": {"intrinsic": 1.12, "Bader": 1.73}, "centre's_intrinsic_spin_population": 1.11, "dipole_moment_D": 0.0, "highest_filled_level_eV": -4.65, "orbital_gap_eV": 4.0, "zero_point_energy_kJ_per_mol": 640.9, "entropy_at_298_K_J_per_mol_K": 517, "strongest_harmonic_infrared_bands_[cm⁻¹,km/mol]": [[599, 210], [991, 456], [1292, 172], [2966, 762], [3002, 274]], "atoms_Å": "Ti 0.000 0.000 0.000; C 2.470 1.646 0.042; N 1.031 1.610 0.056; C 0.455 2.928 0.118; H 2.889 0.636 0.031; H 2.859 2.181 -0.837; H 2.869 2.151 0.934; H 0.750 3.463 1.033; H -0.637 2.882 0.096; H 0.770 3.545 -0.736; C -2.789 -0.985 0.243; N -1.807 -0.005 0.630; C -2.342 0.972 1.542; H -2.372 -1.697 -0.473; H -3.659 -0.514 -0.237; H -3.162 -1.555 1.107; H -2.731 0.500 2.455; H -1.574 1.685 1.849; H -3.170 1.542 1.092; C 1.922 -1.640 -1.560; N 0.781 -1.607 -0.683; C 0.298 -2.927 -0.370; H 1.687 -2.147 -2.507; H 2.773 -2.170 -1.108; H 2.254 -0.629 -1.811; H -0.545 -2.882 0.324; H -0.036 -3.466 -1.269; H 1.077 -3.539 0.106"}}, {"species": "NHMe", "name": "methylaminyl radical", "formula": "CH4N", "smiles": "C[NH]", "spin": "doublet", "⟨S²⟩_in_ωB97M-V": 0.754}], "notes_on_the_results": {"doubts": ["ωB97M-V's reaction energy is 29 kJ/mol below CCSD(T)'s 376 (both electronic), so the main value is unsure."]}, "run_times": ["search over shapes, conformers and spins, with the learned potential OrbMol-v2, 3 runs (6 to 34 atoms): 15 to 570 s each on 4 vCPUs (AMD EPYC).", "PBE0-D3(BJ) relaxations and vibrations, in the DFT code, 2 runs (28 to 34 atoms): 239 to 849 s each on 16 vCPUs (AMD EPYC).", "single points in four functionals, with PBE0's charges and bond orders, in the DFT code, 2 runs (28 to 34 atoms): 211 to 283 s each on 16 vCPUs (AMD EPYC).", "PBE0-D3(BJ) relaxations and vibrations, in the DFT code (6 atoms): 23 s on 4 vCPUs (AMD EPYC).", "single points in four functionals, with PBE0's charges and bond orders, in the DFT code (6 atoms): 20 s on 4 vCPUs (AMD EPYC).", "CCSD(T) in a triple-zeta basis, and MP2 in a quadruple-zeta one, in the DFT code, 2 runs (28 to 34 atoms): 86 to 116 s each on one H200.", "CCSD(T) in a triple-zeta basis, and MP2 in a quadruple-zeta one, in the DFT code (6 atoms): 11 s on 4 vCPUs (AMD EPYC).", "PBE0-D3(BJ) single points of the two unrelaxed fragments, in the DFT code (28 atoms): 31 s on 8 vCPUs (AMD EPYC)."]}